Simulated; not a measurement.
{"step": "Rh(cod)* → Rh(cyclo[CH2CH2CHCHCH2CHCHCH])* + H*", "covered_by": "N*, 4 in the cell, or 4.0 a nm²", "abbreviations": {"cod": "1,5-cyclooctadiene, C8H12"}, "face": "Rh(111)", "about": "Part of a network of reactions for the thermal atomic layer deposition of Rh on itself. The slab was cut from the crystal at rev-vdW-DF2's lattice (a = 3.811 Å), and is 6.6 Å thick, with its lowest 50% of atoms held. In rev-vdW-DF2's tests of this slab with Cl, CO and an adatom, a finer k-mesh than the energies' moved an energy of adsorption by up to 0.01 eV (0.6%), a wider cell (where the site was the same) by 0.04 eV (2.1%), and more held layers by 0.06 eV (3.0%), where the percentages are of those energies' mean size. The clean slab has no moment in rev-vdW-DF2, but r²SCAN+rVV10 has a magnetic state that is 3 meV an atom lower, which isn't used.", "method": "Plane-wave PAW DFT in our DFT code. rev-vdW-DF2 made the structures and vibrations, from starts that learned potentials proposed, and r²SCAN+rVV10, optB88-vdW and RPBE are single points on those structures. optB88-vdW is close kin to rev-vdW-DF2, so their agreement shows little. RPBE has no dispersion, so it binds large fragments too weakly, to the slab and to each other. A star marks what is adsorbed. Energies are electronic, with no zero-point energy unless they say so. PET-MAD ran with D3 dispersion. The slab is Rh64, with its lowest 32 atoms held, in a cell of 1.01 nm² by 25 Å, with a dipole correction. Its k-mesh is 2×2 shifted for structures and 3×3 shifted for energies, which are extrapolated from a Gaussian smearing of 0.2 eV. Each energy had a search for lower electronic states. rev-vdW-DF2's also tested for a magnet, and the other methods have spin only where it found one. In a bond or a structure the slab's atoms are marked (s) and the layer's (l), and z is from the slab's highest atom under the layer alone. Atoms count as bonded within 1.22 times the sum of their covalent radii plus 0.1 Å, and hollows of different stacking aren't told apart. Wavenumbers are with the slab held still, so by the reduced mass the stretch of a bond to one of its atoms is too low, by up to about half where that atom is much the lighter. The layer is held still too, so the stretch of a heavy atom's bond to one of its light atoms can be several times too low. The layer's copies are spectators, and whatever the equation names is added to them. Every structure has that same count, which stay whole on the slab but are arranged anew, and its energy is taken against the layer alone, as its own search arranged it, which needn't be the lowest way. What is added can squeeze the spectators into the rest of a small cell, which can cost more than on a wide face at this coverage. Only a metal atom that is added, bare or in a complex, may bond to spectators, and not if one of its ligands is their like. Any other bond to one counts as another species, and so as another step. Whether such a layer would form, or last at a process's temperature, isn't tested here. Each reactant and product is at its lowest found, in a cell of its own with the whole layer.", "the_layer_alone_in_rev-vdW-DF2": {"copies_by_their_bonds": {"N to 3 Rh": 4}}, "search": "The learned potential PET-MAD began 18 scans and 40 guesses with the bonds half made, tried tops in 64 further arrangements of the spectators, and refined the lowest. DFT tried 3 of its lowest paths, and a lower one may exist. Moves between sites, of the spectators too, are taken to be faster than the step.", "known_errors": ["Against 15 barriers of small molecules on Ru, Rh, Ir and NiAl, derived from measurements (three are those of functionals that match molecular beams, one of them RPBE), the mean absolute error was 0.41 eV (46% of the mean size) in rev-vdW-DF2, 0.50 (55%) in r²SCAN+rVV10, 0.35 (39%) in optB88-vdW and 0.16 (18%) in RPBE. On average rev-vdW-DF2 put the 7 from the gas 0.56 eV (77%) too low, the 5 splittings on the surface 0.29 eV (31%) too low and the 3 recombinations 0.28 eV (22%) too high. In rev-vdW-DF2, 29 differences between them of over 0.2 eV (0.87 on average) were 58% off, and 86% had the right sign. So rev-vdW-DF2 missed our pass mark (0.2 eV and 25%, with differences under 50% off and 85% right in sign). RPBE met it. Trends between faces are barely tested. No measured case had a halogen, a precursor or a large ligand, or was on Mo or a silicide.", "In all 26 whole reactions that were checked against tabulated enthalpies (of metal halides, carbonyls and RuO₄), all four methods put the way from the gaseous precursor to the film too far uphill, by a mean 1.6 to 1.9 eV a molecule (47% to 57% of the mean size). Their spread doesn't show this error, and how it's shared among the steps is unknown.", "That check is of clean faces. Among spectators only two values were checked, water's binding among O on Ru and CO's barrier to burning among O on Rh (with 0.44 of a layer, against the measured 0.5), and the mean absolute error was 0.18 eV (20% of the mean size) in rev-vdW-DF2, 0.33 (37%) in r²SCAN+rVV10, 0.18 (21%) in optB88-vdW and 0.27 (30%) in RPBE. These are too few for a pass.", "A lower arrangement may exist. A fragment that is no step's reactant has seldom had such a start.", "Of 161 random states and tops on covered faces, a search twice as long from another seed found one lower by over 0.1 eV for 29 (18%), by 1.12 eV at most, and only a higher one for 25. It found one for 1 of the 2 that had none.", "In 14 random cases with no spin in the narrower cells, VASP's r²SCAN+rVV10 gave the saddles' heights over their two ends within 0.008 eV of this program's on average (1.0% of their mean size), and 0.04 eV at worst."], "outcome": "The top is a saddle that was converged on DFT's forces, with a negative curvature along its mode. DFT relaxations from its two sides gave the structures before and after it. Those could stop at 0.05 eV/Å, so either may be a shelf and no true minimum.", "top_above_the_reactants_eV": {"covered": {"rev-vdW-DF2": 1.1, "r²SCAN+rVV10": 1.15, "optB88-vdW": 1.18, "RPBE": 1.32, "range": "0.22 eV, 19% of their mean size (0.08 eV without RPBE)"}, "clean": {"rev-vdW-DF2": 0.98, "r²SCAN+rVV10": 0.9, "optB88-vdW": 1.06, "RPBE": 1.36}}, "top_above_the_products_eV": {"covered": {"rev-vdW-DF2": 0.56, "r²SCAN+rVV10": 0.62, "optB88-vdW": 0.56, "RPBE": 0.58, "range": "0.06 eV, 10% of their mean size (0.06 eV without RPBE)"}, "clean": {"rev-vdW-DF2": 0.86, "r²SCAN+rVV10": 0.81, "optB88-vdW": 0.87, "RPBE": 1.16}}, "reaction_energy_eV": {"covered": {"rev-vdW-DF2": 0.54, "r²SCAN+rVV10": 0.53, "optB88-vdW": 0.62, "RPBE": 0.74, "range": "0.21 eV, 35% of their mean size (0.09 eV without RPBE)", "signs": "agree"}, "clean": {"rev-vdW-DF2": 0.12, "r²SCAN+rVV10": 0.09, "optB88-vdW": 0.18, "RPBE": 0.2}}, "rise_of_the_top_from_the_clean_face_eV": {"rev-vdW-DF2": -0.17, "r²SCAN+rVV10": -0.03, "optB88-vdW": -0.18, "RPBE": -0.36, "range": "0.33 eV, 178% of their mean size (0.15 eV without RPBE)", "signs": "too near zero to tell"}, "rates": {"about": "By transition-state theory, at kT/h over the highest in free energy of the top and the two sides, with no tunnelling, diffusion or count of equivalent paths. Where two fragments meet, a constant is per site, and is to be multiplied by both coverages. The adsorbate's atoms vibrate harmonically on a rigid slab, with imaginary modes and those under 50 cm⁻¹ raised to that, which understates the entropy of what is loosely bound. They leave out the layer's own vibrations and the entropy of its arrangements.", "°C": [200, 300, 400], "forward": {"rev-vdW-DF2_zero_point_change_to_the_top_eV": -0.17, "rev-vdW-DF2_prefactor_over_the_top_at_300_°C_per_s": "7.6e+12", "log10_rate_constant_per_s": {"rev-vdW-DF2": [3.0, 4.8, 6.0], "r²SCAN+rVV10": [2.4, 4.3, 5.6], "optB88-vdW": [2.0, 4.0, 5.4], "RPBE": [0.6, 2.8, 4.4], "range": [2.4, 2.0, 1.6], "range_without_RPBE": [1.0, 0.8, 0.6]}}, "backward": {"rev-vdW-DF2_zero_point_change_to_the_top_eV": -0.03, "rev-vdW-DF2_prefactor_over_the_top_at_300_°C_per_s": "8.3e+12", "log10_rate_constant_per_s": {"rev-vdW-DF2": [7.3, 8.3, 9.0], "r²SCAN+rVV10": [6.6, 7.8, 8.6], "optB88-vdW": [7.2, 8.3, 9.0], "RPBE": [7.0, 8.1, 8.9], "range": [0.7, 0.5, 0.4], "range_without_RPBE": [0.7, 0.5, 0.4]}}}, "in_rev-vdW-DF2": {"apart": {"Rh(cod)*": "Rh to 3 Rh; Rh to a spectator's N", "Rh(cyclo[CH2CH2CHCHCH2CHCHCH])*": "Rh to 3 Rh; Rh to a spectator's N", "H*": "H to 3 Rh"}, "along_the_path": {"before": {"eV_against_the_top_on_the_structures_mesh": -0.98, "parting_C16–H18_Å": 1.1, "bonded": "Rh to 3 Rh; Rh to a spectator's N"}, "top": {"eV_against_the_top_on_the_structures_mesh": 0.0, "parting_C16–H18_Å": 1.44, "bonded": "Rh to 3 Rh; H to 1 Rh; Rh to a spectator's N"}, "after": {"eV_against_the_top_on_the_structures_mesh": -0.5, "parting_C16–H18_Å": 2.56, "bonded": "Rh to 3 Rh; H to 1 Rh; Rh to a spectator's N"}}, "at_the_top": {"bonds_to_the_slab_Å": {"Rh1–Rh(s)": [2.71, 2.71, 2.78], "H18–Rh(s)": [2.0]}, "own_bonds_Å": {"Rh1–C2": 2.27, "Rh1–C4": 2.28, "C2–C4": 1.39, "C4–C6": 1.51, "C6–C9": 1.53, "Rh1–C12": 2.28, "C9–C12": 1.52, "Rh1–C14": 2.17, "C12–C14": 1.4, "Rh1–C16": 2.33, "C14–C16": 1.46, "Rh1–H18": 1.86, "C2–C19": 1.52, "C16–C19": 1.53}, "bader_charge_e": 0.68, "bader_charges_e": {"Rh1": 0.5, "C2": -0.09, "C4": -0.07, "C6": 0.06, "C9": 0.06, "C12": -0.07, "C14": -0.09, "C16": -0.09, "C19": 0.06}, "work_function_eV": {"the_layer_alone": 5.8, "with_it": 3.85}, "wavenumbers_cm-1": "890i 49 52 57 96 109 156 187 210 253 267 291 309 334 386 452 521 563 656 678 763 770 806 826 843 848 887 941 955 964 984 1018 1033 1055 1094 1136 1180 1192 1215 1248 1274 1290 1293 1329 1339 1378 1388 1419 1428 1460 1476 1518 2902 2957 2960 2966 2991 3001 3011 3015 3031 3032 3046", "to_the_nearest_spectators_Å": ["Rh1–N(l) 1.94", "H15–N(l) 2.58", "H3–N(l) 2.74"], "structure_Å": "Rh1 0.00 0.00 2.19; C2 -1.49 -1.14 3.47; H3 -2.11 -1.69 2.75; C4 -0.23 -1.68 3.72; H5 -0.02 -2.60 3.17; C6 0.72 -1.38 4.85; H7 1.73 -1.67 4.51; H8 0.49 -2.03 5.71; C9 0.73 0.09 5.26; H10 -0.17 0.33 5.84; H11 1.58 0.28 5.92; C12 0.84 1.02 4.06; H13 1.84 1.42 3.87; C14 -0.20 1.75 3.47; H15 0.05 2.65 2.91; C16 -1.58 1.29 3.31; H17 -2.29 2.08 3.04; H18 -1.60 0.90 1.92; C19 -2.16 0.09 4.06; H20 -2.06 0.19 5.15; H21 -3.23 0.03 3.84; Rh(s) -0.04 -1.57 -0.01; Rh(s) -1.38 0.86 -0.06; Rh(s) 1.36 0.81 -0.01; N(l) 1.39 -0.79 1.10; N(l) 1.34 3.90 1.05; N(l) -4.06 -0.77 1.06"}}, "run_times": ["a search for a fragment's layers with the learned potential PET-MAD (84 atoms): 974 s on 16 vCPUs (AMD EPYC).", "anneals by molecular dynamics, and relaxations with a learned potential, and not DFT (68 atoms): 95 s on one shared H100.", "relaxations with a learned potential, and not DFT (68 atoms): 1 s on one shared H100.", "rev-vdW-DF2 relaxation of a slab in our DFT code, 4 runs (68 atoms): 28 to 37 s each on 16 vCPUs (AMD EPYC).", "rev-vdW-DF2 single point on a slab in our DFT code, with a search for lower electronic states, 4 runs (68 to 89 atoms): 26 to 511 s each on 16 vCPUs (AMD EPYC, Intel Xeon).", "a search for a fragment's poses with the learned potential PET-MAD (85 atoms): 816 s on 16 vCPUs (AMD EPYC).", "a search for a step's saddles with the learned potential PET-MAD, 2 runs (85 to 89 atoms): 1,011 to 1,653 s each on 16 vCPUs (AMD EPYC).", "a search for a fragment's poses among spectators with the learned potential PET-MAD (89 atoms): 599 s on 16 vCPUs (Intel Xeon).", "rev-vdW-DF2 search for a saddle and its ends in our DFT code, with the learned potential PET-MAD choosing the steps (89 atoms): 1,314 s on 16 vCPUs (AMD EPYC).", "r²SCAN+rVV10 single point on a slab in our DFT code, with a search for lower electronic states, 2 runs (68 to 89 atoms): 124 to 151 s each on 16 vCPUs (AMD EPYC).", "optB88-vdW single point on a slab in our DFT code, with a search for lower electronic states, 2 runs (68 to 89 atoms): 60 to 68 s each on 16 vCPUs (Intel Xeon).", "RPBE single point on a slab in our DFT code, with a search for lower electronic states, 2 runs (68 to 89 atoms): 88 to 93 s each on 16 vCPUs (Intel Xeon).", "rev-vdW-DF2 force constants of an adsorbate by finite differences in our DFT code, 4 runs (89 atoms): 630 to 1,426 s each on 16 vCPUs (Intel Xeon)."]}